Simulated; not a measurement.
{"formula": "Ba2Pt", "space_group": "P4_2/mnm", "property": "Bader charges", "method": {"name": "r²SCAN, with Bader's analysis of the density", "program": "our DFT code", "known_error": "In our tests on over 100 crystals, our DFT code's and VASP's mean charges of an element differed by 0.01 e in the median, and by about 0.3 e at most, in perchlorates, where our DFT code's match a calculation with all the electrons."}, "notes": ["A Bader charge is not an oxidation state: in a salt it's usually smaller, and in an alloy it also counts how the atoms share the space.", "Our own script averages the atoms' charges, and gives any maximum of the density on a bond between two like atoms of a non-metal or metalloid to those atoms.", "Electrons between the atoms, as in an electride, count as an atom's unless the density has a maximum there.", "The values leave out spin–orbit coupling."], "values": {"mean_charges_e": {"Ba": 0.94, "Pt": -1.88}, "mean_basin_volumes_Å3": {"Ba": 41.3, "Pt": 48.4}}, "structure": {"cell": {"a": 7.509, "c": 4.646}, "sites": [["Ba", "4f", 0.2998, 0.2998, 0], ["Pt", "2a", 0, 0, 0]], "relaxed_in": "r²SCAN", "starting_structure": "a calculated one from the Alexandria database"}, "ground_state": {"method": "r²SCAN", "program": "our DFT code", "energy_above_hull_meV_per_atom": 0, "magnetic_order": "none"}, "notes_on_the_results": {"notes": ["The remaining notes are on the crystal's structure and ground state.", "The crystal's relaxation began in space group Pnnm with 6 atoms in the primitive cell, and ended within 0.03 Å of the higher symmetry of space group P4_2/mnm."]}, "run_times": {"this_property": ["Our DFT code, r²SCAN single point with Bader charges (6 atoms, 350 k-points): 27 s on 4 vCPUs (Intel Xeon)."]}}